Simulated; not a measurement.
{"formula": "PtS2", "space_group": "P-3m1", "property": "point defect", "of": {"defect": "Br on S's site"}, "method": {"name": "HSE06 supercell at one k-point, with the atoms held where r²SCAN+rVV10 left them after a search in PBEsol, and corrected for its size", "program": "VASP 6.6.1, with our DFT code for the band gap and the permittivities, our DFT code for the step to the valence-band top, and pydefect 0.10.1 for the correction", "known_error": "Twenty donors' levels were 0.13 eV from measured ones on average, but the eight deeper than 0.1 eV were 0.3 off and the worst 1.2. Any check of this hybrid's levels against measurement, here or in the notes, used r²SCAN's step from the supercell's highest filled level to the valence-band top. None was repeated with the hybrid's own step, which is used here. That step is calculated in our DFT code, and is taken to be the same in VASP."}, "notes": ["Charges from +1 to −1 were calculated, in a supercell of 54 atoms whose images lie 10.7 Å apart. There, at one mean-value k-point, away from Γ, VASP relaxed eight defect structures with PBEsol, and then, with r²SCAN+rVV10, the best at each charge that the defect held. A relaxation stops, often at its first step in the second functional, once it is predicted to gain under 4 meV more in the first or 8 meV in the second, and that gain is counted. One that runs out of steps may have up to 50 meV left. The size correction (after Kumagai and Oba) uses a static permittivity of 9.9 to 19.4 by axis.", "This method has missed carriers that trap themselves on low-spin Co in its oxides, so it may miss one on Pt here, and a level near a band edge may in truth be deeper.", "Only the nearest neighbours are listed, so longer bonds may be left out."], "caution": "The crystal's structure or ground state is in some doubt; see the notes after the results.", "structure": {"cell": {"a": 3.552, "c": 5.127}, "sites": [["Pt", "1a", 0, 0, 0], ["S", "2d", "1/3", "2/3", 0.2391]], "relaxed_in": "r²SCAN+rVV10", "starting_structure": "a measured one from the Crystallography Open Database"}, "values": {"host_band_gap_eV": 1.22, "stable_charges": [1, 0], "transition_levels": [{"charges": "+1/0", "above_valence_band_eV": 0.74, "below_conduction_band_eV": 0.48}]}, "ground_state": {"method": "r²SCAN+rVV10", "program": "our DFT code", "energy_above_hull_meV_per_atom": 0, "magnetic_order": "none"}, "notes_on_the_results": {"notes": ["VASP then ran HSE06 on three of the defect's structures and on the perfect cell, with the atoms held. Those are the states that were stable in r²SCAN or might become so, and the hybrid hasn't tested any other charge. The valence-band top is the perfect cell's highest level, moved by HSE06's own step from its k-point to the true top, and the gap of 1.2 eV is HSE06's by our DFT code. These values leave out spin–orbit coupling, which widens the ground state's gap by 0.05 eV. The step from the perfect cell's highest filled level to the valence-band top is 0.23 eV, by two HSE06 runs in our DFT code on r²SCAN+rVV10's structures: the perfect supercell at its one k-point, and the crystal's own cell on a k-mesh. Having only one k-point shifts that level, usually downwards through the exact exchange, and counting the step from it cancels that error.", "As the Fermi level rises through the gap, the defect's charge goes from +1 to 0. (+1/0) lies 0.74 eV above the valence-band top and 0.48 eV below the conduction-band bottom. No negative state was found to be stable in the gap (though the crossing (0/−1) lies only 0.10 eV inside the conduction band).", "Counting from the valence-band top, the study from r²SCAN+rVV10's energies, in the same gap, has (+1/0) at 0.98 eV.", "At a charge of +1, it has 3 Pt at 2.57 Å, where S had 3 Pt at 2.39 Å. At a charge of 0, with one unpaired electron and 66% of the atoms' spin on one Pt and one S, it has 3 Pt at 2.56 to 2.75 Å and 1 S at 3.12 Å, where S had 3 Pt at 2.39 Å, and lies 0.3 Å off the site.", "The remaining notes are on the crystal's structure and ground state.", "At its size, the gap in r²SCAN+rVV10 is typically 20 to 40% too narrow, by our tests, and can be under half the real one."]}, "run_times": {"this_property": ["Our DFT code, r²SCAN single point, 2 runs (3 atoms): 2 s (240 k-points) and 7 s (864 k-points) on 4 vCPUs (Intel Xeon).", "Our DFT code, r²SCAN single point with band energies, 4 runs (3 atoms): from 2 s (384 k-points, bands at 4 k-points) to 11 s (450 k-points, bands at 232 k-points) on 4 vCPUs, summing to 23 s.", "Our DFT code, HSE06 single point with band energies (3 atoms, 288 k-points, bands at 3 k-points): 16 s on 16 vCPUs (AMD EPYC).", "Our DFT code, HSE06 single point (3 atoms, 288 k-points): 7 s on 16 vCPUs (AMD EPYC).", "Our DFT code, r²SCAN DFPT Γ-point phonons, permittivity and Born charges with their ground state (3 atoms, 450 k-points, 576-point k-mesh for the field's response in a reduced basis): 79 s on 4 vCPUs (AMD EPYC).", "pydefect, finite-size charge corrections, 10 runs: 2 to 3 s each on 4 vCPUs, summing to 23 s.", "Our DFT code, HSE06 single point of the perfect supercell for the step to the valence-band top (54 atoms, 1 k-point): 14 s on 16 vCPUs (Intel Xeon).", "Our DFT code, HSE06 single point with band edges for the step to the valence-band top (3 atoms, 320 k-points): 16 s on 16 vCPUs (Intel Xeon).", "Its runs, timed or not, include those on the perfect crystal, and the semilocal search for the defect's structures."]}}